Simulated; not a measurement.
{"molecule": "Co(NH2)", "what": "How amidocobalt ionises, takes up an electron and breaks into ions, in the gas", "formula": "H2CoN", "ligands": {"NH2": "amido"}, "about": "Each species is calculated as one molecule in vacuum, in its lowest form found. Molecules are chosen to fill series, and some have never been made.", "series": ["The ions of M(NH2), in the gas", "The ions of CoX, in the gas", "The ions of CoFₙ(NH2), in the gas", "The ions of CoClₙ(NH2), in the gas", "Ions by the loss of NH2 from M(NH2), in the gas", "Ions by the loss of X from CoX, in the gas", "Ions by the loss of NH2 from CoFₙ(NH2), in the gas", "Ions by the loss of NH2 from CoClₙ(NH2), in the gas"], "method": {"program": "PySCF 2.15.1, with density fitting. Our own code converges most of its orbitals, by direct minimisation, moves the atoms, and does some of its sums in a faster order.", "structures": "Relaxed in ωB97X-D3(BJ) and def2-TZVP (def2-SVP on C and H past 12 atoms), with core potentials beyond Kr, and with diffuse s and p functions for an anion. Differences of its forces gave the harmonic vibrations. Hirshfeld's charges and spins rest on spherical, spin-restricted Hartree–Fock atoms in their ground configurations, with fractional fillings.", "search": "A neutral's shapes, conformers and spins were searched with the learned potential OrbMol-v2, and then with DFT. Each ion was relaxed in its likely spins, first in def2-SVP, from the neutral's structure, from forms that the potential proposed and, with up to 8 atoms, from stretched and bent ones. It's the lowest form that any start reached, even if its bonds changed. Other isomers weren't searched for, and may lie lower.", "energies": "Differences of single points on those structures, with all electrons and scalar relativity (X2C), in x2c-TZVPPall with diffuse s, p and d functions (on H, x2c-TZVPall with a diffuse s). Each electronic state is the lowest found in ωB97X-D3(BJ), and the other methods start from it. Open shells are unrestricted, and so is a singlet where that was found to lower it. The main method is ωB97M-V, whose VV10 term is added after convergence, and B2GP-PLYP is a double hybrid. Each species has the spin that is lowest in ωB97M-V, unless all three other functionals put another lower. PBE0, and r²SCAN more so, tend to spread a hole or an extra electron too widely, which makes such ions too stable. An anion counts only if it holds its electron, in ωB97M-V and at its own structure, since the energy of one that doesn't depends on the basis.", "CCSD(T)": "On BHandHLYP's determinant of the same state, in x2c-QZVPPall with diffuse s to f functions (on H, x2c-TZVPPall with diffuse s and p). The empty orbitals are cut to the natural ones with fillings over about 10⁻⁴, and MP2 adds the rest. The valence is correlated, with the outer core of groups 1 to 12 and the filled d shell of groups 13 and 14. It isn't extrapolated to a complete basis.", "shared_terms": "Every method's value includes the same spin–orbit shift, from two-component X2C with Boettger's screening, in a split-valence basis, with 30% exact and 70% non-collinear Slater exchange, whose spin part is scaled where a transition metal's spin would otherwise change. In tests that scaling itself lowered a state by up to 0.14 eV (2% of an ionisation energy), and which states had it isn't recorded. The shift can also miss much of a degenerate level's lowering, which matters most in small radicals of heavy metals. Adiabatic values and thresholds are for 0 K, with the same unscaled zero-point energies. Vertical ones have none. An affinity is positive where the anion lies below the neutral.", "neutrals_whose_search_was_refined_in_PBE0-D3(BJ)_in_dft": ["NH2"]}, "checks_against_measurements": ["On 24 measured vertical ionisation energies of transition metals' compounds (d⁰ and d¹⁰ halides and oxides, metallocenes and two carbonyls), ωB97M-V is off by a mean of 0.22 eV (2.3%), which passes the limit of 5% that was set beforehand, as do its trends. It had no case like this one, so this counts as unchecked.", "On 23 measured adiabatic ionisation energies of transition metals' compounds (small oxides, carbonyls, Cp compounds and three monofluorides), ωB97M-V is off by a mean of 0.22 eV (2.9%), which passes the limit of 5% that was set beforehand, as do its trends. It had no case like this one, so this counts as unchecked.", "On 36 measured adiabatic electron affinities of transition metals' compounds (mostly oxides and carbonyls, with only two halides), ωB97M-V is off by a mean of 0.20 eV (9.8%), which passes the limit of 12% that was set beforehand, as do its trends. It had no case like this one, so this counts as unchecked.", "On 14 measured vertical detachment energies (two thirds of them of metal halides' closed-shell anions), ωB97M-V is off by a mean of 0.13 eV (2.7%), but that is too few to judge. It gave no value for 1 more. Its mean signed error is -2.0%, and its largest is 0.22 eV. Its differences between related molecules are 17% off, and 5 of the 5 that are clearly not zero have the right sign. The other methods' mean errors are PBE0-D3(BJ) 11.1% on 14, r²SCAN-D4 15.0% on 14, B2GP-PLYP-D3(BJ) 5.4% on 14, CCSD(T) 1.2% on 14.", "On 16 measured thresholds of dissociative ionisation (of halomethanes, three hydrides and three carbonyls), ωB97M-V is off by a mean of 0.25 eV (2.1%), which passes the limit of 3% that was set beforehand, as do its trends. It had no case like this one, so this counts as unchecked.", "Vertical affinities and the other thresholds have no check of their own."], "check_of_the_search": "120 of these molecules, of up to 25 atoms, were drawn at random and calculated again from other starts, with twice the search. Of 63 main-group ones, 59 kept their ionisation energies and adiabatic affinity within 0.05 eV (about 0.5% of an ionisation energy), and in 1 a value changed by over 0.2 eV or only one search found the ion. Of 57 with a transition metal, 54 kept their ionisation energies and adiabatic affinity within 0.05 eV (about 0.5% of an ionisation energy), and in none a value changed by over 0.2 eV or only one search found the ion.", "check_in_a_second_code": "Psi4 1.11 repeated ωB97M-V's single points for 56 small molecules drawn at random, from its own first guess and with no search for the electronic state. Of 99 adiabatic ionisation energies and affinities, 88 agree within 0.02 eV (about 0.2% of an ionisation energy, or 1% of an affinity), and 9 differ by over 0.1 eV. In 8 of those Psi4's total energies are the higher, as they would be if it stopped in a higher state. The median difference is 0.3 meV. ", "doubts": ["Some of these results are doubtful; see the notes after them."], "ionisation": {"vertical_ionisation_energy": {"eV": {"ωB97M-V": 7.49, "PBE0-D3(BJ)": 7.34, "r²SCAN-D4": 7.41, "B2GP-PLYP-D3(BJ)": 7.28, "CCSD(T)": 7.4}, "agreement": "They agree on its sign, and span 0.21 eV (3% of ωB97M-V's).", "of_which_eV": {"spin–orbit": 0.0}}, "adiabatic_ionisation_energy": {"eV": {"ωB97M-V": 7.32, "PBE0-D3(BJ)": 7.18, "r²SCAN-D4": 7.27, "B2GP-PLYP-D3(BJ)": 7.12, "CCSD(T)": 7.25}, "agreement": "They agree on its sign, and span 0.20 eV (3% of ωB97M-V's).", "of_which_eV": {"zero-point": 0.02, "spin–orbit": 0.01}}, "the_ion's_relaxation_from_the_neutral's_structure_in_ωB97M-V_eV": -0.19, "the_orbital_that_is_emptied_in_ωB97M-V": {"percent_on": {"Co 4s": 52, "Co 3d": 41, "N 2p": 5}, "rms_radius_Å": 1.4, "without_that_electron_it_is_a": "quartet"}}, "attachment": {"vertical_electron_affinity": {"eV": {"ωB97M-V": 0.77, "PBE0-D3(BJ)": 0.88, "r²SCAN-D4": 0.93, "B2GP-PLYP-D3(BJ)": 0.97, "CCSD(T)": 1.02}, "agreement": "They agree on its sign, and span 0.25 eV (32% of ωB97M-V's).", "of_which_eV": {"spin–orbit": 0.0}}, "adiabatic_electron_affinity": {"eV": {"ωB97M-V": 0.84, "PBE0-D3(BJ)": 0.93, "r²SCAN-D4": 0.98, "B2GP-PLYP-D3(BJ)": 1.04, "CCSD(T)": 1.06}, "agreement": "They agree on its sign, and span 0.22 eV (26% of ωB97M-V's).", "of_which_eV": {"zero-point": 0.02, "spin–orbit": 0.0}}, "anion's_vertical_detachment_energy": {"eV": {"ωB97M-V": 0.84, "PBE0-D3(BJ)": 0.94, "r²SCAN-D4": 1.0, "B2GP-PLYP-D3(BJ)": 1.05, "CCSD(T)": 1.08}, "agreement": "They agree on its sign, and span 0.24 eV (29% of ωB97M-V's).", "of_which_eV": {"spin–orbit": -0.07}}, "the_ion's_relaxation_from_the_neutral's_structure_in_ωB97M-V_eV": -0.05, "the_extra_electron's_orbital_in_the_relaxed_anion_in_ωB97M-V": {"percent_on": {"Co 4s": 61, "N 2p": 10, "N 2s": 4, "beyond the free atoms' filled and partly filled shells": 21}, "rms_radius_Å": 2.3, "without_that_electron_it_is_a": "triplet"}}, "breaking": {"a_threshold_is": "The least energy that an electron has to bring, for two parts at rest in their lowest forms. An ion can appear later than that, since no barrier or rate of breaking is calculated, and attachment happens only at the molecule's resonances, which aren't calculated either. A negative threshold means that the step gives out energy. To break a bond into neutrals or an ion pair, an electron usually has to excite the molecule first, which can take several eV more than the energy given. Only the breaks that are listed were calculated, and another, such as one within a ligand or the loss of H2 or HX, may need less.", "breaks": [{"parts": [{"species": "Co", "name": "cobalt atom", "spins": {"Co": "quartet", "Co⁺": "triplet", "Co⁻": "triplet"}, "in_ωB97M-V_eV": {"adiabatic ionisation energy": 7.25, "adiabatic electron affinity": 1.0}}, {"species": "NH2", "name": "amino radical", "spins": {"NH2": "doublet", "NH2⁺": "triplet", "NH2⁻": "singlet"}, "in_ωB97M-V_eV": {"adiabatic ionisation energy": 11.11, "adiabatic electron affinity": 0.67}}], "thresholds": [{"bond dissociation energy at 0 K": "Co(NH2) → Co + NH2", "eV": {"ωB97M-V": 2.99, "PBE0-D3(BJ)": 2.71, "r²SCAN-D4": 2.78, "B2GP-PLYP-D3(BJ)": 2.3, "CCSD(T)": 2.96}, "agreement": "They agree on its sign, and span 0.69 eV (23% of ωB97M-V's).", "of_which_eV": {"zero-point": -0.12, "spin–orbit": 0.0}}, {"dissociative ionisation": "e⁻ + Co(NH2) → Co⁺ + NH2 + 2 e⁻", "eV": {"ωB97M-V": 10.24, "PBE0-D3(BJ)": 10.33, "r²SCAN-D4": 10.76, "B2GP-PLYP-D3(BJ)": 9.72, "CCSD(T)": 10.36}, "agreement": "They agree on its sign, and span 1.04 eV (10% of ωB97M-V's).", "of_which_eV": {"zero-point": -0.12, "spin–orbit": -0.05}, "dissociation_energy_of_Co(NH2)⁺_into_these_in_ωB97M-V_eV": 2.92}, {"dissociative ionisation": "e⁻ + Co(NH2) → Co + NH2⁺ + 2 e⁻", "eV": {"ωB97M-V": 14.1, "PBE0-D3(BJ)": 13.8, "r²SCAN-D4": 13.86, "B2GP-PLYP-D3(BJ)": 13.38, "CCSD(T)": 14.08}, "agreement": "They agree on its sign, and span 0.72 eV (5% of ωB97M-V's).", "of_which_eV": {"zero-point": -0.18, "spin–orbit": 0.0}, "dissociation_energy_of_Co(NH2)⁺_into_these_in_ωB97M-V_eV": 6.78}, {"dissociative attachment": "e⁻ + Co(NH2) → Co⁻ + NH2", "eV": {"ωB97M-V": 1.99, "PBE0-D3(BJ)": 1.84, "r²SCAN-D4": 1.87, "B2GP-PLYP-D3(BJ)": 1.44, "CCSD(T)": 1.89}, "agreement": "They agree on its sign, and span 0.55 eV (28% of ωB97M-V's).", "of_which_eV": {"zero-point": -0.12, "spin–orbit": 0.0}, "dissociation_energy_of_Co(NH2)⁻_into_these_in_ωB97M-V_eV": 2.84}, {"dissociative attachment": "e⁻ + Co(NH2) → Co + NH2⁻", "eV": {"ωB97M-V": 2.32, "PBE0-D3(BJ)": 2.17, "r²SCAN-D4": 2.24, "B2GP-PLYP-D3(BJ)": 1.66, "CCSD(T)": 2.24}, "agreement": "They agree on its sign, and span 0.66 eV (28% of ωB97M-V's).", "of_which_eV": {"zero-point": -0.13, "spin–orbit": 0.0}, "dissociation_energy_of_Co(NH2)⁻_into_these_in_ωB97M-V_eV": 3.17}, {"ion pair": "e⁻ + Co(NH2) → Co⁺ + NH2⁻ + e⁻", "eV": {"ωB97M-V": 9.57, "PBE0-D3(BJ)": 9.79, "r²SCAN-D4": 10.22, "B2GP-PLYP-D3(BJ)": 9.08, "CCSD(T)": 9.63}, "agreement": "They agree on its sign, and span 1.14 eV (12% of ωB97M-V's).", "of_which_eV": {"zero-point": -0.13, "spin–orbit": -0.05}}]}], "notes": ["In ωB97M-V the lowest dissociative ionisation here is e⁻ + Co(NH2) → Co⁺ + NH2 + 2 e⁻, at 10.24 eV. It's the lowest in the other methods too.", "In ωB97M-V the lowest dissociative attachment here is e⁻ + Co(NH2) → Co⁻ + NH2, at 1.99 eV. It's the lowest in the other methods too."]}, "structures": [{"species": "Co(NH2)", "spin": "triplet", "⟨S²⟩_in_ωB97M-V": 2.2, "spins_relaxed": ["singlet", "triplet", "quintet"], "starts_relaxed": {"by the learned potential": 42, "by DFT": 15}, "in_ωB97X-D3(BJ)": {"parts": [{"part": "Co", "count": 1, "Hirshfeld_charge_e": 0.22, "Hirshfeld_spin": 1.91}, {"part": "NH2", "count": 1, "distances_Å": {"Co–N": 1.812}, "Hirshfeld_charge_e": -0.22, "Hirshfeld_spin": 0.09}], "zero_point_energy_eV": 0.643, "harmonic_wavenumbers_cm⁻¹": "388 635 660 1548 3534 3611", "atoms_Å": "Co 0.000 0.000 0.000; N 0.195 -0.800 1.614; H -0.047 -0.241 2.424; H -0.241 -1.709 1.718"}}, {"species": "Co(NH2)⁺", "spin": "quartet", "⟨S²⟩_in_ωB97M-V": 3.76, "spins_relaxed": ["doublet", "quartet", "sextet"], "electronic_energies_of_other_low_spins_over_this_one_eV": {"doublet": {"ωB97M-V": 0.56, "PBE0-D3(BJ)": 0.56, "r²SCAN-D4": 0.48, "B2GP-PLYP-D3(BJ)": 0.3, "note": "This is a mixture of spins (⟨S²⟩ is 1.76 in ωB97M-V), so the pure doublet's gap may differ much."}}, "starts_relaxed": {"by the learned potential": 18, "by DFT": 6}, "in_ωB97X-D3(BJ)": {"parts": [{"part": "Co", "count": 1, "Hirshfeld_charge_e": 0.87, "Hirshfeld_spin": 2.47}, {"part": "NH2", "count": 1, "distances_Å": {"Co–N": 1.776}, "Hirshfeld_charge_e": 0.13, "Hirshfeld_spin": 0.53}], "zero_point_energy_eV": 0.66, "harmonic_wavenumbers_cm⁻¹": "600 666 669 1582 3521 3611", "atoms_Å": "Co 0.000 0.000 0.000; N -0.097 -0.719 1.621; H -0.028 -0.204 2.494; H -0.227 -1.708 1.815"}}, {"species": "Co(NH2)⁻", "spin": "quartet", "⟨S²⟩_in_ωB97M-V": 3.78, "spins_relaxed": ["doublet", "quartet"], "electronic_energies_of_other_low_spins_over_this_one_eV": {"doublet": {"ωB97M-V": 0.49, "PBE0-D3(BJ)": 0.49, "r²SCAN-D4": 0.41, "B2GP-PLYP-D3(BJ)": 0.11, "note": "This is a mixture of spins (⟨S²⟩ is 1.71 in ωB97M-V), so the pure doublet's gap may differ much."}}, "starts_relaxed": {"by the learned potential": 14, "by DFT": 5}, "in_ωB97X-D3(BJ)": {"parts": [{"part": "Co", "count": 1, "Hirshfeld_charge_e": -0.58, "Hirshfeld_spin": 2.88}, {"part": "NH2", "count": 1, "distances_Å": {"Co–N": 1.905}, "Hirshfeld_charge_e": -0.42, "Hirshfeld_spin": 0.12}], "zero_point_energy_eV": 0.62, "harmonic_wavenumbers_cm⁻¹": "361 516 553 1537 3471 3559", "atoms_Å": "Co 0.000 0.000 0.000; N -0.354 1.501 1.118; H -0.654 1.286 2.067; H 0.400 2.179 1.201"}}], "notes_on_the_results": {"doubts": ["In ωB97M-V, Co(NH2) is a mixture of spins (⟨S²⟩ is 2.20, against 2.00 for a pure triplet), and no energy is corrected for that.", "In ωB97M-V, Co(NH2) at the anion's structure is a mixture of spins (⟨S²⟩ is 2.22, against 2.00 for a pure triplet), and no energy is corrected for that."]}, "run_times": ["search over shapes, conformers and spins, with the learned potential OrbMol-v2 (4 atoms): 19 s on 4 vCPUs (AMD EPYC).", "ωB97X-D3(BJ) relaxations of a neutral species, with its vibrations, and its single points in four functionals and with spin–orbit coupling, and its ions at that structure, its Hartree–Fock orbitals and its dipole in small fields, in PySCF, 3 runs (1 to 4 atoms): 36 to 561 s each on 4 vCPUs (AMD EPYC).", "CCSD(T) in a quadruple-zeta basis, in PySCF, 3 runs (4 atoms): 66 to 251 s each on 8 vCPUs (AMD EPYC, Intel Xeon).", "search over the ions' shapes, conformers and spins, with the learned potential OrbMol-v2, 2 runs (3 to 4 atoms): 15 to 16 s each on 4 vCPUs (AMD EPYC).", "ωB97X-D3(BJ) relaxations of a cation, with its vibrations, and its single points in four functionals and with spin–orbit coupling, in PySCF, 3 runs (1 to 4 atoms): 22 to 235 s each on 4 vCPUs (AMD EPYC).", "ωB97X-D3(BJ) relaxations of an anion, with its vibrations, and its single points in four functionals and with spin–orbit coupling, in PySCF, 3 runs (1 to 4 atoms): 26 to 460 s each on 4 vCPUs (AMD EPYC).", "CCSD(T) in a quadruple-zeta basis, in PySCF, 6 runs (1 to 3 atoms): 9 to 25 s each on 4 vCPUs (AMD EPYC)."]}